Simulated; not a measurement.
{"material": "Mo(110) on Hf-ended SrHfO₃(010) (orthorhombic perovskite structure)", "family": "metal films on oxides and halides", "design": {"metal": "Mo(110)", "substrate": "SrHfO3(010):Hf"}, "interface": "Mo(110) on Hf-ended SrHfO₃(010) (orthorhombic perovskite structure)", "metal_structure": "bcc", "model": "A clean film on a clean face, at 0 K. It is strained to a common cell with at least six of its atoms to a layer, and never to a smaller one or a multiple of that, even where the two lattices match, so it usually meets the face at many different sites. The work of adhesion is the work to part them, or twice the metal's surface energy if that is less. The contact angle follows from it by the Young–Dupré equation.", "method": "r²SCAN+rVV10 with PAW at 450 eV, in the DFT code. The learned potential PET-MAD searched for the face's reconstruction and the film's placing, and DFT relaxed the lowest that it found, with the ceramic's lower half held and the film's outer layers rigid. There is no dipole correction. Each material's crystal and surface energy, and an insulator's band edges, were calculated once beforehand, and aren't among this design's timed runs.", "check_against_measurements": {"summary": "The work of adhesion was compared with published wetting, mostly read at second hand (Harding 1970, Ogino 1973, Li 1992, Gladkikh 2015, and others). Nearly all is of liquid drops, whose works were divided by 0.78, the median ratio of the liquids' measured tensions to the calculated surface energies. On 46 pairs, changes were 0.73 J/m² off, against 0.84 for predicting none, but changes of substrate alone were no better than predicting none, and Fe, Co and Ni on silica came out about 1 J/m² too low. So the least change is supported only for a change of metal. A single contact angle, fitted to all pairs, does better, at 0.60. Pairs that reacted in the laboratory were left out, though some are allowed here, such as Ti on MgO. The angle was not scored, and the height and the barrier are unchecked. Three pairs that were found later, on Y₂O₃ and BaTiO₃, were missed by 0.4 to 0.6 J/m², and leave those figures nearly as they are. Only 16 of the listed crystals were compared, so the rest are unchecked, as are films of Sb, Bi and compounds.", "properties": {"work of adhesion": {"bar": "missed, with an error in a change of 0.73 J/m² where at most 0.45 was allowed, and 73% of signs right where 80% were needed", "least_change_taken_as_resolved": "0.8 J/m²"}}, "failed": {"a work of adhesion's change between two substrates": "an error in a change of 0.68 J/m², against a bar of 0.45 and 0.60 for predicting no change"}}, "known_limit": "The work to part is the strained film's, while the metal's surface energy is the unstrained one. The contact angle, the cap on the work of adhesion and any interface energy therefore mix the two, and may be biased where the strain changes the film's area by over 5%, as it does in this cell. The size of that bias wasn't calculated.", "warnings": ["This face's ending names its highest atoms, or an ionic crystal's highest cation, which needn't make up its whole outer plane."], "work_of_adhesion_J_per_m2": 1.71, "work_to_part_J_per_m2": 1.71, "work_to_part_before_sides_relax_J_per_m2": 2.56, "work_to_part_by_PET_MAD_J_per_m2": 1.11, "given_back_as_sides_relax_J_per_m2": {"film": 0.27, "ceramic": 0.58}, "contact_angle_degrees": 120, "metal_surface_energy_J_per_m2": 3.37, "ceramic_surface_energy_mean_of_both_faces_J_per_m2": 1.52, "first_layer_above_highest_ceramic_atom_angstrom": 1.9, "first_layer_to_nearest_ceramic_atom": {"Mo–Sr": {"least_angstrom": 4.43, "mean_angstrom": 4.76, "film_atoms": 9, "film_atoms_near_the_least": 5, "near_means_within_angstrom": 0.35}, "Mo–O": {"least_angstrom": 2.12, "mean_angstrom": 2.61, "film_atoms": 9, "film_atoms_near_the_least": 6, "near_means_within_angstrom": 0.35}, "Mo–Hf": {"least_angstrom": 2.76, "mean_angstrom": 3.06, "film_atoms": 9, "film_atoms_near_the_least": 6, "near_means_within_angstrom": 0.35}}, "in_the_top_angstrom_of_a_cell_of_the_bare_face": "4 O and 2 Hf", "area_angstrom2": 66.5, "film_principal_strains": [0.0594, -0.0014], "angle_as_laid_between_film_shortest_in_plane_bond_and_face_shortest_repeat_degrees": 26.5, "k_mesh": [3, 3, 1], "electron_barrier_with_HSE06_edges_eV": 1.91, "ceramic_HSE06_gap_on_its_mesh_eV": 5.88, "barrier_range_over_the_middle_atoms_eV": 0.77, "barrier_definition": "The bulk's HSE06 conduction edge, lined up on the electrostatic potential at the slab's middle atoms, less the slab's r²SCAN+rVV10 Fermi level. The range is the span of those atoms' line-ups. That span is between single sites of a thin, relaxed slab, and isn't the mean's error. In 173 test designs the innermost atoms alone moved the mean by at most about 0.25 eV.", "bulk_HSE06_and_r2SCAN_edges_seconds_on_16_CPUs": 79, "crystals": ["SrHfO₃ is indexed in Pnma, with a = 5.781 Å, b = 8.139 Å, c = 5.754 Å, as DFT relaxed it. It started from the Materials Project's entry mp-3378, which PET-MAD relaxed first."], "structure_relaxed_by_PET_MAD": {"cell_angstrom": [[5.754, 5.781, 0.0], [-5.754, 5.781, 0.0], [0.0, 0.0, 26.129]], "elements": ["Sr", "Sr", "Sr", "Sr", "O", "O", "O", "O", "O", "O", "O", "O", "Hf", "Hf", "Hf", "Hf", "O", "O", "O", "O", "Sr", "Sr", "Sr", "Sr", "O", "O", "O", "O", "O", "O", "O", "O", "Hf", "Hf", "Hf", "Hf", "O", "O", "O", "O", "Mo", "Mo", "Mo", "Mo", "Mo", "Mo", "Mo", "Mo", "Mo", "Mo", "Mo", "Mo", "Mo", "Mo", "Mo", "Mo", "Mo", "Mo", "Mo", "Mo", "Mo", "Mo", "Mo", "Mo", "Mo", "Mo", "Mo", "Mo", "Mo", "Mo", "Mo", "Mo", "Mo", "Mo", "Mo", "Mo"], "positions_angstrom": [[-0.099, 5.559, 5.641], [-0.099, 11.34, 5.641], [-2.777, 8.449, 5.642], [2.976, 8.449, 5.642], [-0.382, 8.822, 5.5], [-0.382, 3.041, 5.5], [-2.494, 5.931, 5.5], [3.26, 5.931, 5.5], [1.665, 4.096, 7.228], [1.665, 9.878, 7.228], [-4.542, 6.987, 7.228], [1.212, 6.987, 7.228], [-2.884, 5.756, 7.483], [2.87, 5.756, 7.483], [0.007, 2.865, 7.483], [0.007, 8.646, 7.483], [-1.251, 10.305, 7.822], [-1.251, 4.524, 7.822], [-1.626, 7.414, 7.822], [4.128, 7.414, 7.822], [2.917, 3.069, 9.636], [-2.839, 3.063, 9.55], [0.014, 5.893, 9.566], [-0.061, 0.199, 9.59], [2.48, 5.646, 9.609], [-3.321, 5.695, 9.604], [0.466, 2.819, 9.553], [0.39, 8.534, 9.616], [-1.703, 7.432, 11.568], [-1.616, 1.609, 11.059], [4.59, 4.537, 11.395], [-1.292, 4.488, 11.111], [-0.029, 2.918, 11.526], [-0.022, 8.658, 11.597], [-2.898, 5.772, 11.6], [2.933, 5.837, 11.63], [1.056, 1.095, 11.833], [1.129, 6.918, 12.031], [1.76, 4.022, 11.846], [-3.956, 3.943, 12.195], [0.124, 5.695, 14.051], [-1.191, 3.081, 14.224], [3.358, 6.35, 14.354], [-1.856, 7.631, 13.989], [-3.266, 4.889, 14.21], [1.432, 8.213, 13.957], [1.966, 3.73, 13.936], [-4.99, 6.942, 13.944], [-0.73, 10.238, 14.087], [1.618, 5.955, 16.198], [0.395, 3.391, 16.18], [-0.851, 0.845, 16.271], [-0.261, 7.933, 16.138], [-1.523, 5.389, 16.167], [-2.825, 2.78, 16.268], [-2.178, 9.799, 16.188], [-3.43, 7.274, 16.134], [-4.776, 4.681, 16.204], [0.061, 5.659, 18.407], [-1.217, 3.09, 18.407], [3.258, 6.301, 18.407], [-1.856, 7.586, 18.407], [-3.135, 5.016, 18.407], [1.34, 8.228, 18.407], [1.979, 3.732, 18.407], [-5.053, 6.944, 18.407], [-0.578, 10.155, 18.407], [1.66, 5.98, 20.629], [0.381, 3.411, 20.629], [-0.898, 0.841, 20.629], [-0.258, 7.907, 20.629], [-1.537, 5.338, 20.629], [-2.815, 2.768, 20.629], [-2.176, 9.834, 20.629], [-3.455, 7.265, 20.629], [-4.733, 4.695, 20.629]]}, "structure_relaxed_by_DFT": {"cell_angstrom": [[5.754, 5.781, 0.0], [-5.754, 5.781, 0.0], [0.0, 0.0, 26.129]], "elements": ["Sr", "Sr", "Sr", "Sr", "O", "O", "O", "O", "O", "O", "O", "O", "Hf", "Hf", "Hf", "Hf", "O", "O", "O", "O", "Sr", "Sr", "Sr", "Sr", "O", "O", "O", "O", "O", "O", "O", "O", "Hf", "Hf", "Hf", "Hf", "O", "O", "O", "O", "Mo", "Mo", "Mo", "Mo", "Mo", "Mo", "Mo", "Mo", "Mo", "Mo", "Mo", "Mo", "Mo", "Mo", "Mo", "Mo", "Mo", "Mo", "Mo", "Mo", "Mo", "Mo", "Mo", "Mo", "Mo", "Mo", "Mo", "Mo", "Mo", "Mo", "Mo", "Mo", "Mo", "Mo", "Mo", "Mo"], "positions_angstrom": [[-0.099, 5.559, 5.641], [-0.099, 11.34, 5.641], [-2.777, 8.449, 5.642], [2.976, 8.449, 5.642], [-0.382, 8.822, 5.5], [-0.382, 3.041, 5.5], [-2.494, 5.931, 5.5], [3.26, 5.931, 5.5], [1.665, 4.096, 7.228], [1.665, 9.878, 7.228], [-4.542, 6.987, 7.228], [1.212, 6.987, 7.228], [-2.884, 5.756, 7.483], [2.87, 5.756, 7.483], [0.007, 2.865, 7.483], [0.007, 8.646, 7.483], [-1.251, 10.305, 7.822], [-1.251, 4.524, 7.822], [-1.626, 7.414, 7.822], [4.128, 7.414, 7.822], [2.906, 3.075, 9.628], [-2.838, 3.061, 9.524], [-0.01, 5.885, 9.576], [-0.058, 0.209, 9.557], [2.424, 5.661, 9.577], [-3.324, 5.707, 9.587], [0.467, 2.832, 9.541], [0.417, 8.505, 9.595], [-1.695, 7.419, 11.541], [-1.621, 1.584, 10.995], [4.521, 4.491, 11.193], [-1.338, 4.457, 11.112], [-0.066, 2.902, 11.517], [-0.037, 8.683, 11.55], [-2.898, 5.774, 11.591], [2.931, 5.832, 11.59], [1.061, 1.115, 11.804], [1.085, 6.892, 12.022], [1.73, 4.029, 11.828], [-4.032, 3.954, 12.163], [0.234, 5.792, 14.002], [-1.162, 3.144, 14.2], [3.426, 6.402, 14.297], [-1.828, 7.636, 13.982], [-3.213, 4.919, 14.2], [1.493, 8.248, 13.943], [2.001, 3.764, 13.913], [-4.971, 6.969, 13.915], [-0.613, 10.225, 14.131], [1.662, 6.008, 16.164], [0.428, 3.44, 16.146], [-0.802, 0.903, 16.254], [-0.213, 7.938, 16.15], [-1.473, 5.414, 16.191], [-2.782, 2.827, 16.246], [-2.138, 9.846, 16.172], [-3.391, 7.299, 16.129], [-4.74, 4.694, 16.195], [0.108, 5.696, 18.363], [-1.17, 3.126, 18.363], [3.305, 6.338, 18.363], [-1.81, 7.623, 18.363], [-3.088, 5.053, 18.363], [1.387, 8.265, 18.363], [2.026, 3.769, 18.363], [-5.006, 6.98, 18.363], [-0.531, 10.192, 18.363], [1.707, 6.017, 20.586], [0.428, 3.447, 20.586], [-0.851, 0.878, 20.586], [-0.211, 7.944, 20.586], [-1.49, 5.374, 20.586], [-2.768, 2.805, 20.586], [-2.129, 9.871, 20.586], [-3.408, 7.301, 20.586], [-4.686, 4.732, 20.586]]}, "notes_on_the_results": {"warnings": ["The ceramic's top, from which the height is taken, is at its highest O, and 0.38 Å above the bare face's. Of the atoms in its outer 1 Å, 3 of 8 O have risen by 0.21 to 0.38 Å and 3 of 8 O have sunk by 0.12 to 0.33 Å. The rest have kept their heights within 0.1 Å."]}, "run_times": ["search of a film's placings with PET-MAD (76 atoms): 68 s on 16 vCPUs (AMD EPYC).", "r²SCAN+rVV10 relaxation of a slab, 5 runs (36 to 76 atoms): 27 to 397 s each on 16 vCPUs (AMD EPYC, Intel Xeon).", "r²SCAN+rVV10 levels of a slab (76 atoms): 48 s on 16 vCPUs (Intel Xeon)."]}